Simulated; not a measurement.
{"formula": "AgBr", "space_group": "Fm-3m", "property": "the optical frequencies, with the atoms that move in each", "method": {"name": "lattice dynamics at Γ, starting from the crystal as relaxed in LDA", "program": "our DFT code", "run_in": "LDA", "as_run": ["Our DFT code calculated the vibrations at Γ by perturbation theory in LDA, for the relaxed crystal."], "in_general": "The harmonic frequencies at the zone centre of the primitive cell are calculated in the ground state's own method and magnetic order, for a metal or an insulator. They leave out the longitudinal shift, anharmonicity and the rest of the zone, so they can't show that a crystal is stable. Against 15 or more crystals' measurements, r²SCAN's and HSE06's highest frequency was typically 2 or 3% off, more if soft. Our DFT code gives the force constants, or VASP the forces on displaced atoms, from which our own scripts take them. The scripts impose the crystal's symmetry and the acoustic sum rule, and find the modes."}, "notes": ["Our DFT code calculated the vibrations at Γ by perturbation theory in LDA, for the relaxed crystal."], "values": {"lowest_optical_vibration_at_Γ_in_cm⁻¹": 96, "highest_vibration_at_Γ_without_the_longitudinal_shift_in_cm⁻¹": 96}, "structure": {"cell": {"a": 5.585}, "sites": [["Ag", "4a", 0, 0, 0], ["Br", "4b", 0.5, 0.5, 0.5]], "relaxed_in": "LDA", "starting_structure": "a measured one from the Crystallography Open Database"}, "notes_on_the_results": {"notes": ["Optical vibrations at Γ in cm⁻¹: 96 (×3). Its kinetic energy is 57% Br and 43% Ag. In a polar crystal these are the transverse frequencies.", "Each element's frequency in cm⁻¹, if one of its atoms moved in every primitive cell, all in step, with the other atoms held, as a root mean square over sites and directions: Ag 63 and Br 73. That leaves out the forces between an atom and its own copies, the nearest 3.9 Å away, so an atom that moved alone could be far faster. The root mean square of all the frequencies at Γ, with the three acoustic ones as zero, is 68 cm⁻¹."]}, "run_times": {"this_calculation": ["Our DFT code, LDA DFPT Γ-point phonons with their ground state (2 atoms, 7×7×7 k-mesh): 2 s on 4 vCPUs (Intel Xeon)."]}}